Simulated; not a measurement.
{"formula": "Y3CoCu2", "space_group": "Pnma", "property": "altermagnetism and spin splitting", "method": {"name": "r²SCAN", "program": "dft", "known_error": "Its classing of a given order agreed with a second analysis for all 137 antiferromagnets in our tests, so it is as sure as the calculated order and structure."}, "notes": ["The remaining notes are on the crystal's structure and ground state.", "r²SCAN puts the magnetic metals Cr, Fe and Co too low in energy beside many of their compounds, so one that has been made can seem unstable, most of all where that element is among its competing phases.", "r²SCAN can give a metal moments that are too large, or that the real one lacks, and can choose the wrong order."], "structure": {"cell": {"a": 11.218, "b": 3.922, "c": 11.76}, "sites": [["Y", "4c", 0.0488, 0.25, 0.1252], ["Y", "4c", 0.2245, 0.25, 0.7949], ["Y", "4c", 0.3746, 0.25, 0.0495], ["Co", "4c", 0.119, 0.25, 0.3673], ["Cu", "4c", 0.3068, 0.25, 0.4884], ["Cu", "4c", 0.4873, 0.25, 0.8129]], "relaxed_in": "r²SCAN", "starting_structure": "a calculated one from the Alexandria database"}, "values": {"is_altermagnet": false, "largest_spin_moment_within_a_sphere_μB": 1.09, "best_other_order_less_best_altermagnet_meV_per_magnetic_atom": -32}, "ground_state": {"method": "r²SCAN", "program": "dft", "energy_above_hull_meV_per_atom": 67, "magnetic_order": "antiferromagnetic"}, "notes_on_the_results": {"notes": ["In the calculated order, spins are parallel out to 3.92 Å, and opposed in all of the Co–Co pairs at 4.55 Å and in all at 6.25 Å. The real crystal's pattern can be another.", "It isn't an altermagnet, since an inversion takes one spin's atoms to the other's, which makes the two spins' bands the same at every k-point. Of the orders that were searched, the best altermagnet lies 32 meV per Co higher. That compares the best order of each sort on the structure and k-points of the search's rougher runs, and so leaves out what each gains by relaxing."]}}